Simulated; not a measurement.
{"formula": "TlLuSe2", "space_group": "R-3m", "property": "phonon spectrum", "method": {"name": "harmonic phonons by finite displacements in r²SCAN+rVV10", "program": "The DFT code for the forces and phonopy 4.13 for the interpolation, with our own scripts for the force constants and sums", "known_error": "In our tests of r²SCAN on insulators without moments, the highest optical frequency at Γ, without any longitudinal shift, was typically 1.3% from the measured one (91 crystals) and the entropy at 298 K 1.2% (62), with nine in ten within about 6 and 4%, but one soft polar mode was 30% too low."}, "notes": ["The force constants are from frozen waves at 8 distinct wavevectors, on a superlattice that is at least 16 Å across.", "The LO–TO splitting is from Born charges and ε∞ found by perturbation theory with r²SCAN.", "The optical frequencies at Γ are without the shift of the longitudinal modes.", "The sums over the modes are given whether or not the crystal survives to each temperature, and leave out anharmonicity and thermal expansion.", "An instability between the calculated wavevectors could be missed, as could a weak one to a uniform strain.", "The Debye temperature is that of a Debye spectrum with the same mean frequency, and can lie far from the usual one, which rests on the sound waves.", "The dispersion's lines are in the reciprocal axes of the conventional cell, and run from Γ up to the wave that doubles the primitive cell. A point with * is interpolated, which is least sure for the lowest branches, and can make a real mode imaginary. At ζ = 0 the longitudinal modes have their shift for that direction.", "Wavevectors q are in the reciprocal axes of the conventional cell.", "The vibrations are calculated without spin–orbit coupling, which can shift them with such heavy atoms.", "The remaining notes are on the crystal's structure and ground state.", "The gap in r²SCAN+rVV10 is typically 20 to 30% too narrow, by our tests.", "With spin–orbit coupling a gap in r²SCAN+rVV10 is usually too narrow, so it needn't be nearer the real one than the gap without."], "structure": {"cell": {"a": 4.051, "c": 23.132}, "sites": [["Tl", "3a", 0, 0, 0], ["Lu", "3b", 0, 0, 0.5], ["Se", "6c", 0, 0, 0.234]], "relaxed_in": "r²SCAN+rVV10", "starting_structure": "a calculated one from the Materials Project"}, "values": {"has_imaginary_modes": false, "highest_frequency_cm-1": 201, "optical_frequencies_at_gamma_cm-1": [43, 43, 67, 128, 128, 134, 134, 166, 172], "highest_longitudinal_frequency_at_gamma_cm-1": 201, "frequencies_at_zone_boundary_cm-1": {"q = (0, 0, 3/2)": [33, 33, 35, 35, 61, 71, 131, 131, 131, 131, 175, 200], "q = (0, 1/2, 1)": [35, 36, 46, 68, 70, 112, 133, 134, 140, 148, 152, 171], "q = (1/2, 0, 1/2)": [38, 39, 54, 69, 70, 109, 121, 128, 138, 156, 168, 168]}, "dispersion_cm-1": {"(ζ, 0, 0)": {"ζ = 0": [0, 0, 0, 43, 46, 67, 128, 134, 134, 166, 172, 190], "ζ = 3/8*": [37, 40, 49, 65, 69, 103, 129, 133, 137, 151, 160, 176], "ζ = 3/4": [27, 32, 42, 54, 65, 83, 131, 135, 142, 156, 158, 173], "ζ = 9/8*": [30, 33, 42, 45, 55, 70, 129, 133, 137, 145, 172, 189], "ζ = 3/2": [35, 36, 46, 68, 70, 112, 133, 134, 140, 148, 152, 171]}, "(ζ, ζ, 0)": {"ζ = 0": [0, 0, 0, 43, 46, 67, 128, 134, 134, 166, 172, 190], "ζ = 1/6*": [33, 39, 46, 62, 68, 86, 133, 137, 144, 149, 158, 178], "ζ = 1/4": [36, 40, 47, 66, 83, 105, 135, 138, 142, 149, 155, 167], "ζ = 1/3*": [36, 47, 47, 68, 101, 101, 129, 133, 140, 157, 159, 166], "ζ = 1/2": [35, 36, 46, 68, 70, 112, 133, 134, 140, 148, 152, 171]}, "(0, 0, ζ)": {"ζ = 0": [0, 0, 0, 43, 43, 98, 128, 128, 134, 134, 172, 201], "ζ = 3/8*": [10, 10, 17, 42, 42, 96, 128, 128, 134, 134, 172, 201], "ζ = 3/4*": [20, 20, 34, 41, 41, 90, 129, 129, 133, 133, 173, 200], "ζ = 9/8*": [28, 28, 39, 39, 50, 80, 130, 130, 132, 132, 175, 200], "ζ = 3/2": [33, 33, 35, 35, 61, 71, 131, 131, 131, 131, 175, 200]}}, "density_of_states": {"bin_width_cm-1": 10, "percent_of_modes": [0, 0, 1, 13, 11, 2, 10, 4, 2, 2, 4, 0, 5, 15, 9, 10, 6, 4, 1, 0]}, "mean_frequency_cm-1": 103, "mean_frequency_by_element_cm-1": {"Tl": 44, "Lu": 99, "Se": 135}, "debye_temperature_of_the_mean_frequency_K": 198, "widest_gap_cm-1": 9, "branch_groups": [{"branches": 6, "range_cm-1": [0, 112], "kinetic_energy_percent": {"Tl": 50, "Lu": 33, "Se": 17}}, {"branches": 6, "range_cm-1": [121, 201], "kinetic_energy_percent": {"Se": 83, "Lu": 17}}], "zero_point_energy_meV_per_atom": 19.2, "vibrational_free_energy_meV_per_atom": {"50 K": 17, "100 K": 9, "200 K": -22, "298 K": -64, "600 K": -239, "1000 K": -532}, "vibrational_entropy_J_per_K_mol_atoms": {"50 K": 9.6, "100 K": 21.4, "200 K": 36.8, "298 K": 46.4, "600 K": 63.6, "1000 K": 76.3}, "isochoric_heat_capacity_J_per_K_mol_atoms": {"50 K": 13.2, "100 K": 20.3, "200 K": 23.6, "298 K": 24.3, "600 K": 24.8, "1000 K": 24.9}, "isochoric_specific_heat_at_298_K_J_per_g_K": 0.181, "mean_on_site_force_constant_N_per_m": {"Tl": 26, "Lu": 118, "Se": 90}, "rms_displacement_along_one_axis_at_298_K_Å": {"Tl": 0.148, "Lu": 0.092, "Se": 0.095}, "rms_displacement_along_one_axis_at_0_K_Å": {"Tl": 0.045, "Lu": 0.035, "Se": 0.043}, "rms_displacement_by_axis_at_298_K_Å": {"Tl": {"c": 0.151, "perpendicular to c": 0.147}, "Lu": {"c": 0.101, "perpendicular to c": 0.088}, "Se": {"c": 0.097, "perpendicular to c": 0.094}}}, "ground_state": {"method": "r²SCAN+rVV10", "program": "dft", "energy_above_hull_meV_per_atom": 0, "magnetic_order": "none"}, "notes_on_the_results": {"notes": ["The zone's boundary is listed only where a wave doubles the cell. The softest mode there has 99% of its kinetic energy on Tl, and moves the atoms mostly perpendicular to c. Tl moves furthest."]}, "run_times": {"this_property": ["r²SCAN+rVV10 single point, 7 runs (4 atoms, 256 k-points): 10 to 29 s each on 4 vCPUs (AMD EPYC), summing to 2.7 min.", "r²SCAN+rVV10 single point, 27 runs: from 13 s (8 atoms, 128 k-points) to 33 s (16 atoms, 64 k-points) on 16 vCPUs (AMD EPYC), summing to 9.6 min.", "r²SCAN DFPT permittivity and Born charges with their ground state (4 atoms, 196 k-points, further k-points of its own for the field's response): 59 s on 4 vCPUs (AMD EPYC).", "phonopy, phonon spectrum and thermal properties from given force constants (4 atoms): 1 s on 4 vCPUs (Intel Xeon).", "phonopy, phonon density of states from given force constants (4 atoms): 1 s on 4 vCPUs (Intel Xeon).", "phonopy, phonon dispersion from given force constants (4 atoms): 1 s on 4 vCPUs (Intel Xeon).", "Together these used 2.8 vCPU-hours."]}}